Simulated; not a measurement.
{"material": "W(110) on NiGe(210) (MnP structure)", "family": "metal films on silicides and a germanide", "design": {"metal": "W(110)", "substrate": "NiGe(210)"}, "interface": "W(110) on NiGe(210) (MnP structure)", "metal_structure": "bcc", "model": "A clean film on a clean face, at 0 K. It is strained to a common cell with at least six of its atoms to a layer, and never to a smaller one or a multiple of that, even where the two lattices match, so it usually meets the face at many different sites. The work of adhesion is the work to part them, or twice the metal's surface energy if that is less. The contact angle follows from it by the Young–Dupré equation.", "method": "r²SCAN+rVV10 with PAW at 450 eV, in the DFT code. The learned potential PET-MAD searched for the face's reconstruction and the film's placing, and DFT relaxed the lowest that it found, with the ceramic's lower half held and the film's outer layers rigid. There is no dipole correction. Each material's crystal and surface energy, and an insulator's band edges, were calculated once beforehand, and aren't among this design's timed runs.", "check_against_measurements": {"summary": "No measurement of wetting was found for these crystals, so the values are unchecked. On insulating oxides and halides, the same method's changes were 0.73 J/m² off, against 0.84 for predicting none.", "properties": {}}, "work_of_adhesion_J_per_m2": 3.73, "work_to_part_J_per_m2": 3.73, "work_to_part_before_sides_relax_J_per_m2": 4.95, "work_to_part_by_PET_MAD_J_per_m2": 3.14, "given_back_as_sides_relax_J_per_m2": {"film": 0.13, "ceramic": 1.09}, "contact_angle_degrees": 93, "metal_surface_energy_J_per_m2": 3.91, "ceramic_surface_energy_mean_of_both_faces_J_per_m2": 1.72, "first_layer_above_highest_ceramic_atom_angstrom": 1.92, "first_layer_to_nearest_ceramic_atom": {"W–Ge": {"least_angstrom": 2.6, "mean_angstrom": 2.72, "film_atoms": 14, "film_atoms_near_the_least": 13, "near_means_within_angstrom": 0.35}, "W–Ni": {"least_angstrom": 2.4, "mean_angstrom": 2.62, "film_atoms": 14, "film_atoms_near_the_least": 11, "near_means_within_angstrom": 0.35}}, "in_the_top_angstrom_of_a_cell_of_the_bare_face": "2 Ge and 2 Ni", "area_angstrom2": 100.3, "film_principal_strains": [0.0256, -0.0114], "angle_as_laid_between_film_shortest_in_plane_bond_and_face_shortest_repeat_degrees": 26.6, "k_mesh": [3, 3, 1], "crystals": ["NiGe is indexed in Pnma, with a = 5.301 Å, b = 3.433 Å, c = 5.782 Å, as DFT relaxed it. It started from the Crystallography Open Database's entry 9008935, which PET-MAD relaxed first."], "structure_relaxed_by_PET_MAD": {"cell_angstrom": [[-8.674, 5.782, 0.0], [-8.674, -5.782, 0.0], [0.0, 0.0, 27.259]], "elements": ["Ge", "Ge", "Ge", "Ge", "Ni", "Ni", "Ni", "Ni", "Ni", "Ni", "Ni", "Ni", "Ge", "Ge", "Ge", "Ge", "Ge", "Ge", "Ge", "Ge", "Ni", "Ni", "Ni", "Ni", "Ni", "Ni", "Ni", "Ni", "Ge", "Ge", "Ge", "Ge", "Ge", "Ge", "Ge", "Ge", "Ni", "Ni", "Ni", "Ni", "Ni", "Ni", "Ni", "Ni", "Ge", "Ge", "Ge", "Ge", "Ge", "Ge", "Ge", "Ge", "Ni", "Ni", "Ni", "Ni", "Ni", "Ni", "Ni", "Ni", "Ge", "Ge", "Ge", "Ge", "W", "W", "W", "W", "W", "W", "W", "W", "W", "W", "W", "W", "W", "W", "W", "W", "W", "W", "W", "W", "W", "W", "W", "W", "W", "W", "W", "W", "W", "W", "W", "W", "W", "W", "W", "W", "W", "W", "W", "W", "W", "W", "W", "W", "W", "W", "W", "W", "W", "W", "W", "W", "W", "W", "W", "W"], "positions_angstrom": [[-11.41, -3.651, 5.501], [-11.41, 2.131, 5.501], [-7.071, 0.762, 5.5], [-15.746, 0.762, 5.5], [-4.778, 1.052, 5.89], [-13.452, 1.052, 5.89], [-9.115, -3.944, 5.889], [-9.115, 1.838, 5.889], [-14.74, -0.947, 6.836], [-6.066, -0.947, 6.836], [-10.403, -1.944, 6.836], [-10.403, 3.838, 6.836], [-8.047, 3.65, 6.747], [-8.047, -2.131, 6.747], [-12.384, -0.76, 6.747], [-3.71, -0.76, 6.747], [-5.585, 2.498, 7.448], [-5.585, -3.284, 7.448], [-1.247, 0.392, 7.448], [-9.921, 0.392, 7.448], [-7.528, 1.122, 7.849], [-7.528, -4.659, 7.849], [-3.192, 1.768, 7.849], [-11.866, 1.768, 7.849], [-8.815, -1.108, 8.862], [-8.815, 4.674, 8.862], [-13.152, -1.783, 8.862], [-4.478, -1.783, 8.862], [-10.806, -2.394, 9.092], [-10.806, 3.388, 9.092], [-15.143, -0.497, 9.092], [-6.468, -0.497, 9.092], [-8.251, 2.361, 9.68], [-8.229, -3.37, 9.701], [-3.901, 0.509, 9.681], [-12.521, 0.44, 9.621], [-10.225, -4.648, 9.67], [-10.22, 1.127, 9.771], [-5.887, 1.785, 9.74], [-14.464, 1.758, 9.753], [-11.603, -1.2, 10.943], [-2.888, -1.101, 11.025], [-7.24, 4.027, 10.867], [-7.303, -1.686, 11.003], [-13.594, -2.457, 11.172], [-4.952, -2.294, 11.065], [-9.326, -0.442, 11.128], [-9.237, 5.334, 11.014], [-10.921, -2.87, 12.73], [-11.223, 2.885, 12.725], [-7.077, 0.51, 12.895], [-15.21, 0.502, 11.681], [-5.097, 2.044, 13.079], [-13.443, 1.996, 12.904], [-9.447, 1.263, 12.846], [-9.055, -4.109, 11.928], [-14.735, -1.344, 13.044], [-5.765, -1.444, 13.052], [-8.84, -1.455, 13.143], [-9.957, 5.112, 13.143], [-8.214, 3.371, 12.91], [-7.265, -3.263, 13.012], [-12.501, -0.237, 12.855], [-3.748, 0.048, 12.989], [-2.399, -0.212, 15.23], [-5.48, 0.207, 15.107], [-7.322, -1.819, 15.2], [-9.183, -3.926, 14.898], [-6.702, 2.646, 15.077], [-8.602, 0.593, 15.124], [-10.473, -1.425, 15.069], [-12.241, -3.531, 15.067], [-9.822, 3.076, 15.036], [-11.693, 1.046, 14.996], [-13.529, -1.099, 15.158], [-4.24, -2.255, 15.057], [-14.773, 1.353, 15.078], [-16.657, -0.636, 15.055], [-0.818, -0.418, 17.31], [-3.94, 0.001, 17.333], [-5.78, -2.091, 17.306], [-7.656, -4.146, 17.257], [-5.176, 2.462, 17.304], [-7.033, 0.41, 17.321], [-8.903, -1.671, 17.299], [-10.729, -3.714, 17.288], [-8.275, 2.881, 17.289], [-10.136, 0.824, 17.301], [-11.981, -1.246, 17.31], [-11.369, 3.278, 17.29], [-13.229, 1.225, 17.285], [-15.095, -0.85, 17.305], [-2.387, -0.217, 19.524], [-5.485, 0.196, 19.524], [-7.343, -1.869, 19.524], [-9.202, -3.934, 19.524], [-6.724, 2.674, 19.524], [-8.583, 0.609, 19.524], [-10.442, -1.456, 19.524], [-12.3, -3.521, 19.524], [-9.822, 3.087, 19.524], [-11.681, 1.022, 19.524], [-13.54, -1.043, 19.524], [-4.245, -2.282, 19.524], [-14.779, 1.435, 19.524], [-16.638, -0.63, 19.524], [-0.838, -0.424, 21.759], [-3.936, -0.011, 21.759], [-5.794, -2.076, 21.759], [-7.653, -4.141, 21.759], [-5.175, 2.467, 21.759], [-7.034, 0.402, 21.759], [-8.892, -1.663, 21.759], [-10.751, -3.728, 21.759], [-8.273, 2.88, 21.759], [-10.132, 0.815, 21.759], [-11.99, -1.25, 21.759], [-11.371, 3.293, 21.759], [-13.23, 1.228, 21.759], [-15.088, -0.837, 21.759]]}, "structure_relaxed_by_DFT": {"cell_angstrom": [[-8.674, 5.782, 0.0], [-8.674, -5.782, 0.0], [0.0, 0.0, 27.259]], "elements": ["Ge", "Ge", "Ge", "Ge", "Ni", "Ni", "Ni", "Ni", "Ni", "Ni", "Ni", "Ni", "Ge", "Ge", "Ge", "Ge", "Ge", "Ge", "Ge", "Ge", "Ni", "Ni", "Ni", "Ni", "Ni", "Ni", "Ni", "Ni", "Ge", "Ge", "Ge", "Ge", "Ge", "Ge", "Ge", "Ge", "Ni", "Ni", "Ni", "Ni", "Ni", "Ni", "Ni", "Ni", "Ge", "Ge", "Ge", "Ge", "Ge", "Ge", "Ge", "Ge", "Ni", "Ni", "Ni", "Ni", "Ni", "Ni", "Ni", "Ni", "Ge", "Ge", "Ge", "Ge", "W", "W", "W", "W", "W", "W", "W", "W", "W", "W", "W", "W", "W", "W", "W", "W", "W", "W", "W", "W", "W", "W", "W", "W", "W", "W", "W", "W", "W", "W", "W", "W", "W", "W", "W", "W", "W", "W", "W", "W", "W", "W", "W", "W", "W", "W", "W", "W", "W", "W", "W", "W", "W", "W", "W", "W"], "positions_angstrom": [[-11.41, -3.651, 5.501], [-11.41, 2.131, 5.501], [-7.071, 0.762, 5.5], [-15.746, 0.762, 5.5], [-4.778, 1.052, 5.89], [-13.452, 1.052, 5.89], [-9.115, -3.944, 5.889], [-9.115, 1.838, 5.889], [-14.74, -0.947, 6.836], [-6.066, -0.947, 6.836], [-10.403, -1.944, 6.836], [-10.403, 3.838, 6.836], [-8.047, 3.65, 6.747], [-8.047, -2.131, 6.747], [-12.384, -0.76, 6.747], [-3.71, -0.76, 6.747], [-5.585, 2.498, 7.448], [-5.585, -3.284, 7.448], [-1.247, 0.392, 7.448], [-9.921, 0.392, 7.448], [-7.528, 1.122, 7.849], [-7.528, -4.659, 7.849], [-3.192, 1.768, 7.849], [-11.866, 1.768, 7.849], [-8.815, -1.108, 8.862], [-8.815, 4.674, 8.862], [-13.152, -1.783, 8.862], [-4.478, -1.783, 8.862], [-10.806, -2.394, 9.092], [-10.806, 3.388, 9.092], [-15.143, -0.497, 9.092], [-6.468, -0.497, 9.092], [-8.29, 2.372, 9.658], [-8.253, -3.38, 9.703], [-3.932, 0.515, 9.674], [-12.562, 0.446, 9.603], [-10.255, -4.654, 9.688], [-10.256, 1.12, 9.778], [-5.917, 1.794, 9.752], [-14.501, 1.773, 9.763], [-11.624, -1.198, 10.912], [-2.886, -1.095, 10.978], [-7.244, 4.03, 10.836], [-7.302, -1.672, 10.984], [-13.596, -2.453, 11.167], [-4.933, -2.286, 11.052], [-9.37, -0.473, 11.102], [-9.223, 5.331, 11.006], [-10.898, -2.848, 12.681], [-11.189, 2.829, 12.649], [-7.042, 0.462, 12.862], [-15.211, 0.49, 11.697], [-5.134, 2.016, 13.051], [-13.424, 2.001, 12.857], [-9.405, 1.228, 12.805], [-9.058, -4.142, 11.953], [-14.768, -1.381, 13.029], [-5.742, -1.48, 13.043], [-8.814, -1.448, 13.105], [-10.038, 5.002, 13.081], [-8.244, 3.345, 12.855], [-7.259, -3.272, 12.987], [-12.536, -0.246, 12.813], [-3.768, 0.048, 12.949], [-2.404, -0.218, 15.169], [-5.464, 0.2, 15.074], [-7.321, -1.824, 15.14], [-9.206, -3.932, 14.853], [-6.714, 2.643, 15.022], [-8.599, 0.575, 15.072], [-10.476, -1.443, 15.017], [-12.251, -3.541, 14.995], [-9.829, 3.049, 15.006], [-11.695, 1.043, 14.934], [-13.534, -1.113, 15.1], [-4.246, -2.271, 15.011], [-14.762, 1.345, 15.028], [-16.673, -0.638, 14.967], [-0.814, -0.422, 17.23], [-3.938, -0.007, 17.268], [-5.773, -2.097, 17.241], [-7.658, -4.154, 17.187], [-5.173, 2.456, 17.232], [-7.027, 0.406, 17.258], [-8.903, -1.674, 17.228], [-10.729, -3.722, 17.221], [-8.27, 2.874, 17.222], [-10.135, 0.81, 17.232], [-11.976, -1.255, 17.242], [-11.364, 3.268, 17.225], [-13.224, 1.216, 17.211], [-15.098, -0.855, 17.225], [-2.382, -0.222, 19.454], [-5.48, 0.191, 19.454], [-7.339, -1.874, 19.454], [-9.198, -3.939, 19.454], [-6.719, 2.669, 19.454], [-8.578, 0.604, 19.454], [-10.437, -1.461, 19.454], [-12.296, -3.526, 19.454], [-9.817, 3.082, 19.454], [-11.676, 1.017, 19.454], [-13.535, -1.048, 19.454], [-4.241, -2.287, 19.454], [-14.774, 1.43, 19.454], [-16.633, -0.635, 19.454], [-0.833, -0.428, 21.69], [-3.931, -0.015, 21.69], [-5.79, -2.08, 21.69], [-7.649, -4.145, 21.69], [-5.17, 2.463, 21.69], [-7.029, 0.398, 21.69], [-8.888, -1.667, 21.69], [-10.747, -3.732, 21.69], [-8.268, 2.876, 21.69], [-10.127, 0.811, 21.69], [-11.986, -1.254, 21.69], [-11.366, 3.289, 21.69], [-13.225, 1.224, 21.69], [-15.084, -0.841, 21.69]]}, "notes_on_the_results": {"warnings": ["Relaxed from where they part, the two sides would give 3.99 J/m². The work to part is less, since a side lies lower when it's relaxed as it was first made.", "The ceramic itself would cleave for less than the work of adhesion, at 3.45 J/m²."]}, "run_times": ["search of a film's placings with PET-MAD (120 atoms): 160 s on 16 vCPUs (AMD EPYC).", "r²SCAN+rVV10 relaxation of a slab, 6 runs (56 to 120 atoms): 91 to 1,453 s each on 16 vCPUs (AMD EPYC, Intel Xeon)."]}